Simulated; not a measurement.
{"formula": "Ta3AlB4", "space_group": "Pmmm", "property": "plasma frequency and Fermi velocity", "method": {"name": "r²SCAN", "program": "The DFT code and BoltzTraP2 26.3.1", "known_error": "In our tests on 28 metals, its plasma frequencies missed the measured ones by 13% in the median and were mostly too high, most of all in the magnets Fe and FeSn, at 1.7 and 2.6 times the measured."}, "notes": ["BoltzTraP2 interpolated the bands from 408 irreducible k-points. The sums over the Fermi surface are at 300 K, without spin–orbit coupling. The plasma frequency is Drude's, unscreened. All electrons are taken to have one mean free path λ, which isn't calculated. Correlations that make electrons heavier are left out."], "structure": {"cell": {"a": 3.102, "b": 3.285, "c": 8.503}, "sites": [["Ta", "1a", 0, 0, 0], ["Ta", "2s", 0.5, 0, 0.3068], ["Al", "1g", 0, 0.5, 0.5], ["B", "2r", 0, 0.5, 0.2173], ["B", "2t", 0.5, 0.5, 0.1079]], "relaxed_in": "r²SCAN", "starting_structure": "a calculated one from the Open Quantum Materials Database"}, "values": {"plasma_frequency_eV": 4.57, "rms_fermi_velocity_1e5_m_per_s": 4.46, "resistivity_times_mean_free_path_1e-16_ohm_m2": 12.3, "lowest_plasma_frequency_eV": 3.44, "highest_plasma_frequency_eV": 5.27, "resistivity_times_mean_free_path_along_best_axis_1e-16_ohm_m2": 9.52, "resistivity_times_mean_free_path_along_worst_axis_1e-16_ohm_m2": 19.2}, "ground_state": {"method": "r²SCAN", "program": "dft", "energy_above_hull_meV_per_atom": 97, "magnetic_order": "none"}, "notes_on_the_results": {"notes": ["The plasma frequency is 5.27 eV along a, 4.81 along b and 3.44 along c, with a root mean square of 4.57. On their own k-mesh, these sums have 0.44 states per eV and atom at the Fermi level.", "The resistivity times λ is 9.52 × 10⁻¹⁶ Ω m² along a, 11.6 along b and 19.2 along c, with a harmonic mean of 12.3."]}, "run_times": {"this_property": ["r²SCAN single point with band energies (8 atoms, 528 k-points, bands at 150 k-points): 22 s on 4 vCPUs (Intel Xeon).", "r²SCAN single point with band energies, 2 runs (8 atoms, 528 k-points): 5 s (bands at 320 k-points) and 6 s (bands at 408 k-points) on 16 vCPUs (AMD EPYC).", "BoltzTraP2, band interpolation and Boltzmann transport, 2 runs (8 atoms, 3 bands): 9 s (150 irreducible k-points) and 9 s (408 irreducible k-points) on 4 vCPUs (AMD EPYC).", "Together these used 5.6 vCPU-minutes."]}}